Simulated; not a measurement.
{"formula": "CuInZrSe3", "space_group": "Cmcm", "property": "lattice thermal conductivity", "of": {"temperature_K": 300}, "method": {"name": "the phonons' Boltzmann equation with three-phonon, four-phonon and isotope scattering, and wave-like tunnelling between branches, on forces from r²SCAN", "program": "The DFT code, phono3py 4.13 and FourPhonon 1.3, with our own scripts for the force constants", "known_error": "In our tests near 300 K, some in PBEsol, crystals that were too anharmonic for this method or had imaginary modes came out at 0.3 to 4 times the measured value."}, "notes": ["The crystal is taken as perfectly ordered, and any mixing of its elements on one kind of site, as in a solid solution, would usually lower the conductivity, and greatly if their masses differ widely.", "An element's sites are numbered in the order in which the structure lists them.", "Wavevectors q are in the reciprocal axes of the conventional cell. After ≡ comes the shortest equivalent one.", "The remaining notes are on the crystal's structure and ground state.", "r²SCAN puts Cu's and Ag's filled d levels too high, so such a compound's gap is typically 0.6 to 1.1 eV too narrow, and can close."], "caution": "Some of these results are doubtful; see the notes after them.", "structure": {"cell": {"a": 3.845, "b": 14.425, "c": 10.137}, "sites": [["Cu", "4c", 0, 0.4647, 0.25], ["In", "4c", 0, 0.749, 0.25], ["Zr", "4a", 0, 0, 0], ["Se", "4c", 0, 0.0691, 0.25], ["Se", "8f", 0, 0.3716, 0.0532]], "relaxed_in": "r²SCAN", "starting_structure": "a calculated one from the Alexandria database"}, "values": {"conductivity_W_per_m_K": null}, "ground_state": {"method": "r²SCAN", "program": "dft", "energy_above_hull_meV_per_atom": 51, "magnetic_order": "none"}, "notes_on_the_results": {"notes": ["The conductivity isn't settled, since at 300 K the calculated widths of its phonons are on average 16.1% of their frequencies, counting none as over 100%, and we trust this perturbation theory only up to 8%. Without four-phonon scattering, whose calculated rates are unsure once they are so high, the mean width would be 9.7%. The fitted force constants give no imaginary phonon.", "The solution itself came to 0.65 W/(m K), as a mean over directions. That and the figures below may be far off, and count as no values. In our tests, crystals that were too anharmonic mostly came out at 0.4 to 0.9 times their measured conductivities, but CuI at 4 times. The force constants were fitted to the forces in 118 randomly displaced supercells, with Born charges found by perturbation theory with r²SCAN.", "By direction, the solution came to 0.90 W/(m K) along a, 0.20 along b and 0.85 along c.", "The heat capacity is 1.71 MJ/(m³ K). In displacements as large as classical thermal motion's, the cubic forces are 23% of the harmonic ones. The strongest bonds set that figure, which says little of a loosely held atom. Over all the modes, most of which carry little heat, the phonons' widths are on average 16.1% of their frequencies, and would be 9.7% without four-phonon scattering. Four-phonon collisions make 28% of the scattering of those that carry the heat.", "Half of the heat is carried by phonons below 107 cm⁻¹, and nine tenths below 182, in a spectrum that reaches 244. Half is carried by free paths of over 1.7 nm, in modes that hold 4.9% of the heat capacity. Half is carried by phonons that are faster than 1.9 km/s, and half by those that live longer than 0.80 ps. These medians follow whichever modes still carry the heat, so more scattering can raise them. Those figures are of the mean over directions. In the worst one, half of the heat is carried by modes that hold 0.06% of the heat capacity, and the carriers' velocities have a median component that way of 1.8 km/s, and their lifetimes a median of 6.6 ps. In the best, those are 3.7%, 1.6 km/s and 0.79 ps.", "By frequency, in steps of 25 cm⁻¹ from zero, the shares of the heat are 12, 6, 11, 13, 23, 17, 6, 7 and 4%, with 1% above 225. By branch, counted from the lowest at each wavevector, the first 6 carry 5, 5, 4, 1, 2 and 2%, and the other 30 together 82%.", "These are the 8 modes with the largest shares of the heat on this mesh of 750 wavevectors, each with its number of equivalent wavevectors, its frequency, speed and lifetime, and their joint share: branch 3 at q = (0, 1/5, 0), ×2, 13 cm⁻¹, 2.8 km/s, 18 ps, 1.6%; branch 2 at q = (0, 0, 1/5), ×2, 13 cm⁻¹, 1.9 km/s, 16 ps, 1.1%; branch 1 at q = (0, 1/5, 1/5), ×4, 13 cm⁻¹, 2.0 km/s, 7.4 ps, 0.9%; branch 1 at q = (1/15, 0, 0), ×2, 11 cm⁻¹, 2.0 km/s, 11 ps, 0.8%; branch 21 at q = (1/15, 2/5, 0), ×4, 146 cm⁻¹, 6.4 km/s, 0.89 ps, 0.7%; branch 3 at q = (1/15, 0, 0), ×2, 23 cm⁻¹, 3.6 km/s, 3.0 ps, 0.7%; branch 2 at q = (0, 1/5, 0), ×2, 9 cm⁻¹, 1.8 km/s, 17 ps, 0.7%; branch 2 at q = (0, 1/5, 1/5), ×4, 16 cm⁻¹, 1.7 km/s, 6.9 ps, 0.6%. The modes nearest Γ also stand for the longer waves that the mesh misses, so their shares, and those of the lowest frequencies, depend on the mesh. The four-phonon rates are sampled at random, so the lifetime and share of a mode that is scattered mostly that way can be far off.", "It would be 41% higher without four-phonon scattering, 1% higher with one isotope of each element, and the same by relaxation times, which treat every collision as resisting the flow. Tunnelling between modes gives 34% of it, or 0.22 W/(m K), which is left out of the shares of the heat above. Our own correction for the longest sound waves, which phono3py's mesh samples poorly, gives 2% of the conductivity. In grains of 100 nm, whose walls scatter every phonon, it is 0.63 W/(m K), or 97% as much. That includes 0.22 W/(m K) of tunnelling, which was calculated again with the walls' scattering added to the modes' widths. Of the heat in those grains, tunnelling aside, half is carried below 107 cm⁻¹ and nine tenths below 182, and the lowest three branches carry 12%. With tunnelling, the conductivity within such a grain is 0.88 W/(m K) along a, 0.19 along b and 0.83 along c. Tunnelling isn't calculated again for the mean values without four-phonon scattering and with one isotope of each element, but is held at 0.22 W/(m K).", "By the fitted force constants, the lowest optical mode at Γ is 25 cm⁻¹, moving the atoms mostly along c, with 72% of its kinetic energy on In, 13% on Se and 13% on Zr; and the lowest mode of the waves that double the cell, at the zone-boundary point q = (1, 0, 0) ≡ (0, 1, 0), is 10 cm⁻¹, moving the atoms mostly along c, with 40% of its kinetic energy on Se (24% on Se2 and 16% on Se1), 29% on Zr and 25% on In. Under 40 cm⁻¹ the fit can be off by tens of cm⁻¹, and can hide a weak instability. A mode can be low because its atoms are heavy, so these shares needn't show which atom is held most loosely.", "At 300 K its phonons are strongly damped. Heat then also shifts their frequencies, which is left out, and can change the value by a third or more.", "In its harmonic spectrum, by frozen waves, a mode at Γ or on the zone's boundary is too soft, beside the calculation's noise, to be sure of its frequency or that it's real."]}, "run_times": {"this_property": ["Drawing of randomly displaced supercells: 1 s on 4 vCPUs (AMD EPYC).", "r²SCAN single point, 122 runs: from 18 s (36 atoms, 3×3×3 k-mesh) to 97 s (60 atoms, 40 k-points) on 16 vCPUs (AMD EPYC), summing to 83 min.", "r²SCAN DFPT permittivity and Born charges with their ground state (12 atoms, 144 k-points, further k-points of its own for the field's response): 75 s on 16 vCPUs (AMD EPYC).", "phono3py and FourPhonon, phonon Boltzmann transport with three-phonon scattering and randomly sampled four-phonon processes, after a fit of force constants to given forces (12 atoms, 750 three-phonon q-points): 5.1 min on 16 vCPUs (AMD EPYC).", "Together these used 24 vCPU-hours."]}}